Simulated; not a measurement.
{"film": "amorphous InGaZnO₄ (cooled at 3 K/ps)", "defect": "one added H", "series": "Added H atoms in amorphous InGaZnO₄ (cooled at 3 K/ps), from site to site", "method": "Plane-wave PAW DFT in our DFT code, at the one k-point (¼, ¼, ¼) and at the film's own fixed lattice. r²SCAN found the structures, with the middle of a smooth cutoff at 330 eV in the searches and then at 540 eV. HSE06, DD-PBE0 and HISS are single points at those structures, at 510 eV. DD-PBE0 has 1/ε∞ = 0.275 of exact exchange, by the film's calculated ε∞, and HISS is a double range-separated hybrid. An even number of electrons was relaxed without spin, and then tested for a lower magnetic state in r²SCAN, but in the hybrids only at saddles with a narrow gap. \"HSE06, relaxed\" is no single point, but has each structure converged again in HSE06. At each charge DFT relaxed starting structures about the site, and for a full shell that stayed there a learned potential proposed more. The lowest form at the site was taken, which needn't be the lowest in the cell. Where hops were searched, it then settled, step by step, into any lower minimum that it reaches with its electrons kept, either over less than 0.2 eV or, if that minimum is no hop away, by a way no higher than its lowest hop. Values are for the settled form unless they say otherwise. H was searched throughout one sphere, of radius 3.5 Å about an O, so its forms lie at different places. At +1 it's a hydroxyl. At −1 it was searched as H⁻ on metal, and separately as a hydroxyl beside two electrons that metals trap within 4.2 Å of the H, and a level takes the lower of those in each method unless it says otherwise. That second search mostly began by drawing two metals together as the O between them made way. It had no learned potential, hops or settling, so how fast its form arises is unknown, and charge 0 wasn't started from it. A hop moves an O or H by over 1.5 Å to another site, or changes what an H is bonded to. It keeps any trapped electrons at every minimum and saddle on its way, and in r²SCAN has a barrier back of at least 0.15 eV. Its barrier is r²SCAN's highest saddle over the start, with no zero-point energy or correction for images. Where it has several, those within 0.1 eV of that one were tested too, and some lower ones, as where its prefactor is large. Its rate adds the waiting time over any of them that lengthens the wait by a quarter or more in some method. An untested one may still be the slowest. A rate is along that one way, and counts no time in any minimum but the start. A hop's end may fall further. A single hop may be undone, so these aren't the activation energies of diffusion. Climbing-image nudged elastic bands (NEBs) ran towards the likeliest neighbouring minima. A saddle was sought at each hump, and any that converged was relaxed down both sides, until saddles, or NEBs with no hump, joined the two ends, or a few rounds had run. The lowest hops found are given, with each sort of end in turn. Rates are from harmonic transition-state theory with quantum modes and no thermal expansion, times Skodje and Truhlar's tunnelling factor for a parabolic barrier. A prefactor is one saddle's rate divided by exp(−barrier/kT), so it includes the zero-point energy, which the barrier leaves out. Every method's rate has r²SCAN's prefactor, in which any other mode within 15 cm⁻¹ of zero counts as 15. The modes are the whole cell's, at the lower cutoff. Structures and charges are r²SCAN's. In, Ga and Zn count as bonded to O within 2.65, 2.35 and 2.5 Å, and to H within 2.45, 2.2 and 2.25. A bond to O is broken or made if it passes that by 0.15 Å on both sides. Coordinates are in Å from the O, the vacant site, the H or the middle of two H.", "film's_making": "The film is modelled by 8 cubic, periodic and stoichiometric cells of 168 atoms, with no surface and no hydrogen of their own. A learned potential cooled each from a melt, at 3 K/ps from 1,900 to 700 K, at no pressure. r²SCAN relaxed the cells to zero pressure, though a cube keeps a shear stress of about 1 GPa, and aged them: it put a vacancy (neutral, and +2) or a proton at each O, or a hydride beside each metal atom, relaxed, undid that and relaxed again, and kept any form that was over 0.04 eV lower with no O–O or metal–metal bond. A wider search can still find lower ones. A sputtered or ALD film isn't made so, and its structure may differ.", "known_errors": "At 34 sites r²SCAN's search was repeated with twice the effort and another seed. Of their 50 lowest barriers, 37 stayed within 0.05 eV. The rest moved by a median of 24%, and three several-fold, mostly as the defect began in another form. At the full cutoff and with opposite finite differences, 12 hops' r²SCAN prefactors moved by 0.08 of a decade (root mean square; 20%), but the harmonic approximation itself wasn't tested. Converged again in cells eight times as large, in r²SCAN at the lower cutoff, 61 barriers moved by 0.10 eV (root mean square; 12% of their mean), and most where the defect rearranges the film widely. Nine more had saddles whose filled level lay over r²SCAN's conduction edge or within 0.3 eV of it, and at least four of those ionised. Even with their electrons kept at the defect, the nine fell by 25% on average (17% in HSE06 at those structures), and two by over 75%. At the same structures, 31 r²SCAN barriers differed in VASP by 0.05 eV (root mean square; 6%). Against the RPA at the same structures, 36 barriers of defects with H were on average 12% lower in r²SCAN, and 7 to 8% in HSE06 and DD-PBE0, while HISS's scattered by 12%. For 24 of bare vacancies, the root mean square difference was 5% in HSE06 and DD-PBE0, 10% in r²SCAN and 14% in HISS. ", "lab_check": "We found no measurement of single hops in a film, or of H⁻'s, so only H⁺'s long-range diffusion was tested. For H⁺ in crystalline In₂O₃, HSE06's diffusivity at 450 °C was 6 times the measured one, within our bar of 30 times, but its activation energy was 44% (0.21 eV) too high, which misses our bar of 25%. In amorphous InGaZnO₄, HSE06's diffusivity (a geometric mean of eight cells) was off from four measured ones by a factor of 12 (from the logarithms' root mean square), within the bar of 30, being about 12 times too low at 100 °C and 19 times too high at 400. Its activation energy was 54% (0.44 eV) over the slope through those four, which misses the bar of 25%, and the other methods' were 46 to 68% over. The search was widened after the first comparison, in which HSE06 had a factor of 14 and 61%. The four are from one study, by way of a later paper's figure, of films rich in H whose ratio we took to be 1:1:1, and don't lie on one line: deuterium's slope up to 200 °C is 0.89 eV, and H's from 300 °C is 1.29. In crystalline ZnO, where we set no bar as measured slopes disagree, HSE06's diffusivity at 300 °C was about 85 times two measured ones, which traps may lower. Models of films' anneals and transistors' drift that were built on like calculations have missed their tests against measurements.", "cell": {"atoms": "In24 Ga24 Zn24 O96", "side_Å": 12.86, "film's_density_g/cm³": 5.88}, "site": "cell 1, site 120, an O that was chosen at random, apart from its cell's others", "charges": [{"charge": "+1", "start": {"hydrogen_is": "a hydroxyl", "hydrogen": [{"nearest_O_Å": 0.97, "next_O_Å": 2.15, "between_those_O_Å": 2.8, "nearest_O's_metals": "Zn at 2.13 Å (5 O), In at 2.21 Å (5 O), In at 2.49 Å (6 O)", "Bader_charge_e": 0.57}]}, "search": "15 relaxations at neighbouring places, 29 NEBs and 43 saddles", "hops": [{"hop": "the proton moves to another O", "saddles_on_the_way": 1, "H_moves_Å": [1.28], "film's_change": {"furthest_move": "O by 0.87 Å", "move_over_0.5_Å": "1 O", "bonds_broken": "1 Ga–O"}, "saddle": {"its_unstable_mode_moves_most": "H", "hydrogen": [{"nearest_O_Å": 1.198, "next_O_Å": 1.28, "between_those_O_Å": 2.41, "nearest_O's_metals": "Zn at 1.94 Å (4 O), Zn at 2.09 Å (5 O), In at 2.14 Å (5 O)", "Bader_charge_e": 0.61}], "atoms_within_3.5_Å_of_the_moving_H_xyz": "H 0.00 0.00 0.00; O -0.28 1.01 -0.57; O 0.69 -0.71 0.82; Zn 1.72 1.11 0.04; In 0.37 0.35 2.63; O -2.66 -0.48 0.54; Zn -0.03 1.21 -2.49; In -2.16 1.73 0.14; Zn -1.72 -2.23 0.12; O -0.20 -2.83 -0.85; O -1.51 1.39 2.16; O 0.71 -0.60 -2.97; In 1.44 -2.81 0.50; O 2.17 1.35 2.00; O 2.86 0.81 -1.51; Ga 2.39 -0.82 -2.27", "imaginary_wavenumber_cm⁻¹": 1066}, "end": {"hydrogen_is": "a hydroxyl", "hydrogen": [{"nearest_O_Å": 0.978, "next_O_Å": 2.06, "between_those_O_Å": 2.74, "nearest_O's_metals": "Zn at 1.97 Å (4 O), In at 2.21 Å (6 O), Zn at 2.22 Å (5 O)", "Bader_charge_e": 0.6}]}, "end_over_the_start_eV": {"r²SCAN": 0.36, "HSE06": 0.37, "DD-PBE0": 0.37, "HISS": 0.37, "HSE06, relaxed": 0.37}, "barrier_eV": {"r²SCAN": 0.61, "HSE06": 0.62, "DD-PBE0": 0.64, "HISS": 0.68, "HSE06, relaxed": 0.63}, "barrier's_range_across_methods": {"eV": 0.07, "percent_of_their_mean": 11}, "zero-point_change_eV": -0.12, "rates": {"100 °C": {"prefactor_THz": 470.0, "log10_of_the_rate_per_second": {"r²SCAN": 6.4, "HSE06": 6.2, "DD-PBE0": 6.1, "HISS": 5.5, "HSE06, relaxed": 6.2}, "range_in_decades": 0.9, "H's_rate_over_D's": 5.0}, "250 °C": {"prefactor_THz": 120.0, "log10_of_the_rate_per_second": {"r²SCAN": 8.2, "HSE06": 8.1, "DD-PBE0": 7.9, "HISS": 7.5, "HSE06, relaxed": 8.0}, "range_in_decades": 0.7, "H's_rate_over_D's": 3.2}, "400 °C": {"prefactor_THz": 62.0, "log10_of_the_rate_per_second": {"r²SCAN": 9.2, "HSE06": 9.1, "DD-PBE0": 9.0, "HISS": 8.7, "HSE06, relaxed": 9.1}, "range_in_decades": 0.5, "H's_rate_over_D's": 2.5}}}, {"hop": "the proton moves to another O", "saddles_on_the_way": 1, "H_moves_Å": [1.81], "film's_change": {"furthest_move": "In by 0.37 Å"}, "saddle": {"its_unstable_mode_moves_most": "H", "hydrogen": [{"nearest_O_Å": 1.148, "next_O_Å": 1.35, "between_those_O_Å": 2.42, "nearest_O's_metals": "Zn at 1.96 Å (4 O), In at 2.16 Å (5 O), In at 2.29 Å (6 O)", "Bader_charge_e": 0.61}], "atoms_within_3.5_Å_of_the_moving_H_xyz": "H 0.00 0.00 0.00; O -0.36 -0.98 -0.48; O 0.61 0.68 0.99; In 1.42 -1.50 0.87; Zn -2.04 -0.81 0.50; O 2.64 -0.69 -0.66; O 0.54 0.89 -2.62; Zn 1.41 2.46 0.28; Ga 2.23 0.60 -1.95; O -2.80 1.03 0.77; In -0.65 -1.67 -2.51; In 0.22 1.75 2.86; O -0.25 3.40 -0.44", "imaginary_wavenumber_cm⁻¹": 889}, "end": {"hydrogen_is": "a hydroxyl", "hydrogen": [{"nearest_O_Å": 0.983, "next_O_Å": 1.92, "between_those_O_Å": 2.82, "nearest_O's_metals": "Zn at 2.00 Å (4 O), In at 2.17 Å (5 O), In at 2.43 Å (6 O)", "Bader_charge_e": 0.61}]}, "end_over_the_start_eV": {"r²SCAN": 0.27, "HSE06": 0.29, "DD-PBE0": 0.31, "HISS": 0.39, "HSE06, relaxed": 0.29}, "barrier_eV": {"r²SCAN": 0.64, "HSE06": 0.7, "DD-PBE0": 0.72, "HISS": 0.84, "HSE06, relaxed": 0.69}, "barrier's_range_across_methods": {"eV": 0.2, "percent_of_their_mean": 28}, "zero-point_change_eV": -0.13, "rates": {"100 °C": {"prefactor_THz": 760.0, "log10_of_the_rate_per_second": {"r²SCAN": 6.3, "HSE06": 5.5, "DD-PBE0": 5.1, "HISS": 3.6, "HSE06, relaxed": 5.5}, "range_in_decades": 2.7, "H's_rate_over_D's": 4.3}, "250 °C": {"prefactor_THz": 210.0, "log10_of_the_rate_per_second": {"r²SCAN": 8.2, "HSE06": 7.6, "DD-PBE0": 7.4, "HISS": 6.2, "HSE06, relaxed": 7.7}, "range_in_decades": 1.9, "H's_rate_over_D's": 2.9}, "400 °C": {"prefactor_THz": 110.0, "log10_of_the_rate_per_second": {"r²SCAN": 9.3, "HSE06": 8.8, "DD-PBE0": 8.6, "HISS": 7.8, "HSE06, relaxed": 8.9}, "range_in_decades": 1.5, "H's_rate_over_D's": 2.3}}}, {"hop": "the proton moves to another O", "saddles_on_the_way": 2, "H_moves_Å": [3.3], "film's_change": {"furthest_move": "O by 0.27 Å"}, "saddle": {"its_unstable_mode_moves_most": "H", "hydrogen": [{"nearest_O_Å": 1.2, "next_O_Å": 1.32, "between_those_O_Å": 2.52, "nearest_O's_metals": "Zn at 1.96 Å (4 O), In at 2.14 Å (6 O), In at 2.18 Å (5 O)", "Bader_charge_e": 0.6}], "atoms_within_3.5_Å_of_the_moving_H_xyz": "H 0.00 0.00 0.00; O 1.18 0.22 -0.06; O -1.31 -0.16 0.12; Zn -1.26 1.72 -0.82; Zn 1.12 1.04 1.71; O 0.06 -1.59 -1.82; O -0.52 2.01 1.26; O 0.00 1.34 -2.33; In -1.29 -2.36 -0.33; In 2.09 -1.67 -0.46; O 0.57 -2.69 0.75; In 1.85 1.86 -1.33; In -2.22 0.87 1.82; O 0.84 -0.50 2.93; Ga -0.45 -0.29 -3.07; Ga 1.40 -2.14 2.33", "imaginary_wavenumber_cm⁻¹": 1070}, "end": {"hydrogen_is": "a hydroxyl", "hydrogen": [{"nearest_O_Å": 0.978, "next_O_Å": 2.01, "between_those_O_Å": 2.72, "nearest_O's_metals": "Zn at 2.01 Å (4 O), In at 2.17 Å (6 O), In at 2.19 Å (5 O)", "Bader_charge_e": 0.6}]}, "end_over_the_start_eV": {"r²SCAN": 0.42, "HSE06": 0.45, "DD-PBE0": 0.46, "HISS": 0.53, "HSE06, relaxed": 0.45}, "barrier_eV": {"r²SCAN": 0.71, "HSE06": 0.79, "DD-PBE0": 0.82, "HISS": 0.95, "HSE06, relaxed": 0.79}, "barrier's_range_across_methods": {"eV": 0.24, "percent_of_their_mean": 30}, "zero-point_change_eV": -0.13, "rates": {"100 °C": {"prefactor_THz": 370.0, "log10_of_the_rate_per_second": {"r²SCAN": 5.0, "HSE06": 3.9, "DD-PBE0": 3.5, "HISS": 1.8, "HSE06, relaxed": 3.9}, "range_in_decades": 3.3, "H's_rate_over_D's": 5.1}, "250 °C": {"prefactor_THz": 87.0, "log10_of_the_rate_per_second": {"r²SCAN": 7.1, "HSE06": 6.3, "DD-PBE0": 6.1, "HISS": 4.8, "HSE06, relaxed": 6.3}, "range_in_decades": 2.3, "H's_rate_over_D's": 3.1}, "400 °C": {"prefactor_THz": 42.0, "log10_of_the_rate_per_second": {"r²SCAN": 8.3, "HSE06": 7.7, "DD-PBE0": 7.5, "HISS": 6.5, "HSE06, relaxed": 7.7}, "range_in_decades": 1.8, "H's_rate_over_D's": 2.5}}}]}, {"charge": "−1", "start": {"hydrogen_is": "H on metal", "hydrogen": [{"nearest_O_Å": 2.341, "its_metals": "Zn at 1.82 Å (4 O), In at 2.01 Å (5 O), In at 2.37 Å (5 O)", "Bader_charge_e": -0.5}]}, "search": "22 relaxations at neighbouring places, 12 NEBs and 23 saddles", "ionising": "It can give electrons to the conduction band, as it becomes a hydroxyl. In r²SCAN the lowest such way found has its top 1.21 eV over the start. That is only an upper bound, and has no rate, since the band lies well over its true edge at this k-point.", "hops": [{"hop": "H moves among the metals", "saddles_on_the_way": 2, "H_moves_Å": [5.37], "film's_change": {"furthest_move": "O by 1.36 Å", "move_over_0.5_Å": "3 O and 1 Ga", "bonds_broken": "1 Ga–O", "bonds_made": "1 In–O, 2 Ga–O and 1 Zn–O"}, "saddle": {"its_unstable_mode_moves_most": "H", "hydrogen": [{"nearest_O_Å": 2.017, "its_metals": "In at 1.70 Å (4 O)", "Bader_charge_e": -0.34}], "atoms_within_3.5_Å_of_the_moving_H_xyz": "H 0.00 0.00 0.00; In 1.34 0.80 0.66; O -1.76 0.25 -0.96; Zn -2.09 0.52 0.99; Ga -1.50 -1.50 -1.34; Zn -0.56 1.65 -1.91; O -0.75 -2.48 0.09; O 1.35 -0.74 2.13; O 0.88 2.58 -0.81; O 0.47 0.31 -2.98; O 3.06 0.52 -0.53; O -1.48 2.64 1.10; In 1.32 -2.64 1.41; O -1.38 0.81 3.06; O -0.37 -2.45 -2.46", "imaginary_wavenumber_cm⁻¹": 294}, "end": {"hydrogen_is": "H on metal", "hydrogen": [{"nearest_O_Å": 2.447, "its_metals": "Ga at 1.73 Å (4 O), In at 2.07 Å (5 O)", "Bader_charge_e": -0.49}]}, "end_over_the_start_eV": {"r²SCAN": 0.25, "HSE06": 0.33, "DD-PBE0": 0.34, "HISS": 0.38, "HSE06, relaxed": 0.34}, "barrier_eV": {"r²SCAN": 1.09, "HSE06": 1.11, "DD-PBE0": 1.12, "HISS": 1.17, "HSE06, relaxed": 1.11}, "barrier's_range_across_methods": {"eV": 0.08, "percent_of_their_mean": 7}, "zero-point_change_eV": -0.01, "rates": {"100 °C": {"prefactor_THz": 13.0, "log10_of_the_rate_per_second": {"r²SCAN": -1.7, "HSE06": -1.9, "DD-PBE0": -2.0, "HISS": -2.7, "HSE06, relaxed": -1.9}, "range_in_decades": 1.0, "H's_rate_over_D's": 1.2}, "250 °C": {"prefactor_THz": 14.0, "log10_of_the_rate_per_second": {"r²SCAN": 2.6, "HSE06": 2.5, "DD-PBE0": 2.4, "HISS": 1.9, "HSE06, relaxed": 2.4}, "range_in_decades": 0.7, "H's_rate_over_D's": 1.2}, "400 °C": {"prefactor_THz": 15.0, "log10_of_the_rate_per_second": {"r²SCAN": 5.0, "HSE06": 4.9, "DD-PBE0": 4.8, "HISS": 4.4, "HSE06, relaxed": 4.8}, "range_in_decades": 0.6, "H's_rate_over_D's": 1.2}}}]}], "note_on_the_runs": "A run of rough relaxations has up to four, with the time of all and the steps of the longest.", "run_times": ["rough r²SCAN relaxations of a search, in our DFT code, 10 runs (169 atoms): 137 to 461 s each on 8 vCPUs (AMD EPYC).", "rough r²SCAN bands, with their saddles and descents, in our DFT code, 41 runs (169 atoms): 248 to 2,372 s each on 8 vCPUs (AMD EPYC).", "r²SCAN saddle search and single point, in our DFT code, 5 runs (169 atoms): 225 to 368 s each on 8 vCPUs (AMD EPYC).", "single points in HSE06, DD-PBE0, HISS, with the search for lower states, in our DFT code, 8 runs (169 atoms): 37 to 55 s each on one H200.", "HSE06 saddle search and single point, in our DFT code, 4 runs (169 atoms): 26 to 42 s each on one H200.", "r²SCAN relaxation and single point, in our DFT code, 4 runs (169 atoms): 164 to 266 s each on 8 vCPUs (AMD EPYC).", "HSE06 relaxation and single point, in our DFT code, 4 runs (169 atoms): 22 to 50 s each on one H200.", "the whole cell's rough r²SCAN force constants, by finite differences, in our DFT code, 6 runs (169 atoms): 170 to 190 s each on one H200."]}